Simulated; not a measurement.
{"formula": "C14H18Cl4MoN2", "space_group": "C2/m", "property": "relaxed structure and formation energy", "method": {"name": "r²SCAN+rVV10", "program": "dft", "known_error": "On molecular and organic crystals with hydrogen in our tests, none with a Hubbard U, it put 14 formation energies 0.1 eV per atom below their measured enthalpies, and made volumes 5% too small, on average. Its competing phases and elements may have used any of our builds. Put on one zero, their energies agreed within 0.13 meV per atom in nine of ten, but about one magnetic run in fifty ended in another state."}, "notes": ["A learned potential took the relaxation's first steps, and DFT finished it. No distortion of lower symmetry was looked for, except any that an order of spins or orbitals brings, so the crystal may be unstable against one.", "The hull is built from a list of measured and predicted phases of these elements, in the same method. Most of those were relaxed by a learned potential and then loosely by DFT, which in a few left the potential's cell as it was.", "In our tests the cohesive energies of 22 transition metals missed by 0.4 eV per atom on average, and a compound carries its elements' errors in proportion.", "The formation energy leaves out zero-point energy, which matters with so much hydrogen.", "The cohesive energy is relative to free atoms, and not to free molecules.", "An organic compound can lie far above the hull and still keep, since its bonds change only over high barriers.", "The groups are judged by their atoms' distances, and leave out bonds to metals.", "A label such as H1 counts that element's sites, in the structure's order.", "The formation energy is relative to N₂ molecules, H₂ molecules, bcc Mo, graphite and Cl₂ molecules.", "Our list of phases has no other structure of this formula, so none was compared.", "Without a U, the gap in r²SCAN+rVV10 of a compound with moments on an open d shell can be several times too narrow.", "r²SCAN+rVV10 can choose the wrong magnetic order, or give one to a crystal that really has none."], "caution": "Some of these results are doubtful; see the notes after them.", "values": {"formation_energy_eV_per_atom": -0.253, "energy_above_hull_meV_per_atom": 139, "cohesive_energy_eV_per_atom": 4.63, "band_gap_eV": 0.62, "gap_is_direct": false, "least_direct_gap_eV": 0.64, "density_g_per_cm3": 1.84, "volume_Å3_per_atom": 10.49, "magnetic_order": "ferromagnetic", "kind_of_order_is_decided_in_this_method": false, "net_moment_μB_per_formula_unit": 2.0, "covalent_groups_of_non_metals_per_formula_unit": {"C7H9N": 2}, "dimensions_of_bonding": 0, "is_polar": false, "nearest_neighbours_Å": {"H–C": 1.08, "N–C": 1.34, "C–C": 1.38, "N–Mo": 2.19, "Mo–Cl": 2.35}, "neighbours": {"N": "2 C at 1.34 and 1.35 Å (118° apart) and 1 Mo at 2.19 Å", "H1, H2, H3, H4, H5, H6 and H7": "1 C at 1.08 to 1.10 Å", "Mo": "2 N at 2.19 Å and 4 Cl at 2.35 Å [MoN₂Cl₄ octahedron]", "C1 and C2": "1 H at 1.08 Å, 1 N at 1.34 to 1.35 Å and 1 C at 1.38 Å (N–C–C 123°)", "C3 and C4": "1 H at 1.08 Å and 2 C at 1.38 to 1.40 Å (C–C–C 120°)", "C5": "3 C (1 at 1.39, 1 at 1.40 and 1 at 1.50 Å)", "C6": "3 H at 1.09 Å and 1 C at 1.52 Å", "C7": "2 H at 1.10 Å (104° apart) and 2 C at 1.50 and 1.52 Å (C–C–C 115°)", "Cl": "1 Mo at 2.35 Å"}, "lowest_mixture_of_other_formulas": [{"formula": "CH4", "space_group": "I-43m", "share_of_atoms": 0.321, "formation_energy_eV_per_atom": -0.258, "structure_is_from": "the Materials Project"}, {"formula": "NH4Cl", "space_group": "P-43m", "share_of_atoms": 0.308, "formation_energy_eV_per_atom": -0.706, "structure_is_from": "the Materials Project"}, {"formula": "C", "share_of_atoms": 0.295}, {"formula": "MoCl2", "space_group": "Cmce", "share_of_atoms": 0.077, "formation_energy_eV_per_atom": -1.199, "structure_is_from": "the Materials Project"}], "energy_above_that_mixture_meV_per_atom": 139}, "measured": ["Measured at 293 K: a = 16.108 Å, b = 7.669 Å, c = 7.157 Å and β = 98.01° (Modec et al., Acta Crystallographica C, 2000; COD 2011150). The relaxed volume is 6.6% smaller. In the measured cell, the relaxed fractional coordinates put every atom but H within 0.12 Å of its measured place, and every H within 0.18 Å. A measured place of H is often rough, above all where it was found with X-rays, which hardly see H and put it too near the atom that it is bonded to.", "Measured: volume 11.22 Å³/atom (293 K, diffraction)."], "structure": {"cell": {"a": 16.191, "b": 7.256, "c": 7.031, "beta": 98.05}, "sites": [["N", "4i", 0.1202, 0, 0.1864], ["H", "4i", 0.0645, 0, 0.4338], ["H", "4i", 0.1884, 0, 0.9595], ["H", "4i", 0.1949, 0, 0.6542], ["H", "4i", 0.3258, 0, 0.1627], ["H", "4i", 0.4145, 0, 0.8509], ["H", "8j", 0.1081, 0.3808, 0.4827], ["H", "8j", 0.1805, 0.3779, 0.1864], ["Mo", "2a", 0, 0, 0], ["C", "4i", 0.1235, 0, 0.3783], ["C", "4i", 0.1931, 0, 0.1144], ["C", "4i", 0.1978, 0, 0.5016], ["C", "4i", 0.2694, 0, 0.2291], ["C", "4i", 0.2737, 0, 0.4295], ["C", "4i", 0.3519, 0, 0.7704], ["C", "4i", 0.3562, 0, 0.5561], ["Cl", "8j", 0.0482, 0.2283, 0.8053]], "relaxed_in": "r²SCAN+rVV10", "before_relaxation": {"source": "a measured one from the Crystallography Open Database", "space_group": "C2/m", "cell": {"a": 16.108, "b": 7.669, "c": 7.157, "beta": 98.01}, "sites": [["N", "4i", 0.1201, 0, 0.1875], ["H", "4i", 0.0642, 0, 0.4254], ["H", "4i", 0.1915, 0, 0.9657], ["H", "4i", 0.1937, 0, 0.6444], ["H", "4i", 0.3235, 0, 0.1682], ["H", "4i", 0.4119, 0, 0.829], ["H", "8j", 0.1098, 0.3977, 0.5], ["H", "8j", 0.1771, 0.3968, 0.1982], ["Mo", "2a", 0, 0, 0], ["C", "4i", 0.1223, 0, 0.3759], ["C", "4i", 0.1944, 0, 0.1173], ["C", "4i", 0.1972, 0, 0.4985], ["C", "4i", 0.2701, 0, 0.2319], ["C", "4i", 0.2738, 0, 0.4287], ["C", "4i", 0.3538, 0, 0.7652], ["C", "4i", 0.358, 0, 0.553], ["Cl", "8j", 0.0502, 0.2151, 0.8128]]}}, "notes_on_the_results": {"notes": ["Another state ties with parallel spins, which are shown by convention.", "Its volume ends 7% smaller than in the measured structure from which it began. The calculation leaves out thermal and zero-point expansion.", "The strongest bonds, judged by their lengths, form separate MoC₁₄N₂H₁₈Cl₄ groups, and the shortest contact between those is H–H at 2.16 Å. Between atoms other than H it is C–Cl at 3.59 Å.", "The magnetic order is undecided, since the lowest states are too close to rank with confidence. The spins lie 7.0 Å or more apart and hardly couple, so they would be paramagnetic at all but the lowest temperatures.", "The gap depends on the order: in r²SCAN+rVV10 and on the same k-points, another state, with opposed spins and no net moment, has a gap that is 0.06 eV wider.", "The band gap is indirect, from the zone-boundary point k = (0, 0, 0.5) to the zone-boundary point k = (1, 0, 0). Both edges of the gap belong to the majority spin. The least direct gap within one spin lies at the zone-boundary point k = (1, 0, 0). Here k is in the reciprocal axes of the conventional cell."]}, "run_times": {"relaxation_and_ground_state": ["The learned potential PET-MAD, first guess at the structure, which DFT may not use (39 atoms): 14 s on 4 vCPUs (Intel Xeon).", "r²SCAN+rVV10 single point, 14 runs: from 7 s (39 atoms, 36 k-points, light settings) to 18 s (39 atoms, 120 k-points, spin-polarised) on 16 vCPUs (AMD EPYC), summing to 2.9 min.", "r²SCAN+rVV10 relaxation, 8 runs: from 10 s (39 atoms, 48 k-points, spin-polarised, 2 steps) to 32 s (39 atoms, 48 k-points, spin-polarised, 10 steps) on 16 vCPUs (AMD EPYC), summing to 2.9 min.", "r²SCAN+rVV10 single point with band energies, 2 runs (39 atoms, 98 k-points, spin-polarised): 22 s (bands at 28 k-points) and 31 s (bands at 112 k-points) on 16 vCPUs (AMD EPYC).", "Together these used 1.8 vCPU-hours."]}}